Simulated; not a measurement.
{"formula": "Sr3Sc2O6", "space_group": "I4/mmm", "property": "elastic stiffness", "method": {"name": "r²SCAN, from the stresses under strains of about 1% with the atoms relaxed, at 0 K", "program": "dft", "known_error": "In our tests of r²SCAN on semiconductors and insulators without moments, the bulk modulus was typically 6% from the measured one (167 crystals), and the shear modulus 4%, mostly too high (57)."}, "notes": ["The constants are the independent ones, in Voigt's notation, with x along a and y in the plane of a and b.", "The first three moduli are a polycrystal's, as Hill's means of Reuss's and Voigt's bounds, and they give the sound speeds and the Debye temperature. The hydrostatic bulk modulus is a single crystal's, in the limit of zero pressure. The minimum conductivity is Cahill's estimate of what vibrations alone would carry in the same solid fully disordered, at high temperature, and isn't the crystal's.", "An elastically stable crystal can still have unstable vibrations.", "The remaining notes are on the crystal's structure and ground state.", "The gap in r²SCAN is typically 20 to 30% too narrow, by our tests."], "values": {"bulk_modulus_GPa": 113, "shear_modulus_GPa": 54.6, "young_modulus_GPa": 141, "poisson_ratio": 0.29, "elastically_stable": true, "elastic_constants_GPa": {"C11": 175, "C12": 111, "C13": 64.2, "C33": 188, "C44": 49.9, "C66": 90.2}, "density_g_per_cm3": 4.51, "hydrostatic_bulk_modulus_GPa": 112, "bulk_modulus_bounds_GPa": [112, 113], "shear_modulus_bounds_GPa": [51.3, 57.9], "universal_anisotropy_index": 0.65, "bulk_over_shear_modulus": 2.07, "young_moduli_along_x_y_z_GPa": [101, 101, 159], "linear_compressibilities_along_x_y_z_per_TPa": [2.72, 2.72, 3.46], "longitudinal_sound_speed_km_per_s": 6.41, "transverse_sound_speed_km_per_s": 3.48, "mean_sound_speed_km_per_s": 3.88, "debye_temperature_K": 468, "minimum_lattice_thermal_conductivity_W_per_m_K": 1.2}, "structure": {"cell": {"a": 4.056, "c": 20.066}, "sites": [["Sr", "2a", 0, 0, 0], ["Sr", "4e", 0, 0, 0.1811], ["Sc", "4e", 0, 0, 0.3986], ["O", "4e", 0, 0, 0.3013], ["O", "8g", 0, 0.5, 0.0826]], "relaxed_in": "r²SCAN", "starting_structure": "a calculated one, made by putting other elements into a structure from the Materials Project or the Crystallography Open Database and relaxing it with the learned potential PET-OMat"}, "ground_state": {"method": "r²SCAN", "program": "dft", "energy_above_hull_meV_per_atom": 35, "magnetic_order": "none"}, "run_times": {"this_property": ["r²SCAN relaxation in a fixed cell for the elastic constants, 2 runs (11 atoms, 100 k-points, 5 steps): 8 to 10 s each on 16 vCPUs (AMD EPYC).", "r²SCAN relaxation in a fixed cell for the elastic constants, 3 runs (11 atoms, 100 k-points): from 9 s (2 steps) to 18 s (5 steps) on 4 vCPUs (AMD EPYC), summing to 45 s.", "Together these used 7.8 vCPU-minutes."]}}